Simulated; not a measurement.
{"formula": "PuB2O6", "space_group": "C2", "property": "Bader charges", "method": {"name": "r²SCAN+rVV10, with Bader's analysis of the density", "program": "our DFT code", "known_error": "In our tests on over 100 crystals, our DFT code's and VASP's mean charges of an element differed by 0.01 e in the median, and by about 0.3 e at most, in perchlorates, where our DFT code's match a calculation with all the electrons."}, "notes": ["Sites are numbered by element in the order of the structure's list, and are given only where an element's atoms differ by 0.05 e or more.", "A Bader charge is not an oxidation state: in a salt it's usually smaller, and in an alloy it also counts how the atoms share the space.", "Our own script averages the atoms' charges, and gives any maximum of the density on a bond between two like atoms of a non-metal or metalloid to those atoms.", "The values leave out spin–orbit coupling.", "The remaining notes are on the crystal's structure and ground state.", "A partly filled 5f shell has several states in r²SCAN, and a calculation can end in one that is up to 0.1 eV per atom above the lowest, with another gap and another ranking of the magnetic orders.", "r²SCAN puts the filled 5f levels of plutonium too high and the empty ones too low, so the real gap may be much wider than r²SCAN's, as it was by 1.5 to 2 eV in our tests of three dioxides.", "r²SCAN+rVV10 can choose the wrong magnetic order, or give one to a crystal that really has none."], "caution": "The crystal's structure or ground state is in some doubt; see the notes after the results.", "structure": {"cell": {"a": 10.388, "b": 4.17, "c": 5.562, "beta": 109.21}, "sites": [["Pu", "2a", 0, 0, 0], ["B", "4c", 0.2002, 0.6007, 0.3951], ["O", "4c", 0.1007, 0.4912, 0.1953], ["O", "4c", 0.1017, 0.997, 0.8059], ["O", "4c", 0.2152, 0.9314, 0.4013]], "relaxed_in": "r²SCAN+rVV10", "starting_structure": "a guess, made by putting other elements into another crystal's structure, and relaxing or resizing it with learned potentials"}, "values": {"mean_charges_e": {"Pu": 2.81, "B": 2.43, "O": -1.28}, "charges_of_unlike_sites_e": {"O1": -1.45, "O2": -0.77, "O3": -1.62}, "mean_basin_volumes_Å3": {"Pu": 14.2, "B": 1.5, "O": 15.9}}, "ground_state": {"method": "r²SCAN+rVV10", "program": "our DFT code", "energy_above_hull_meV_per_atom": 0, "magnetic_order": "ferromagnetic", "kind_of_order_is_decided_in_this_method": false}, "notes_on_the_results": {"notes": ["The remaining notes are on the crystal's structure and ground state.", "The ground state's moments on plutonium are the spins alone, without the orbital moments that spin–orbit coupling brings. The real moments on plutonium, and their order, may be quite different, or they may vanish.", "The magnetic order is undecided, since the lowest states are too close to rank with confidence."]}, "run_times": {"this_property": ["Our DFT code, r²SCAN+rVV10 single point with Bader charges (9 atoms, 360 k-points, spin-polarised): 47 s on 16 vCPUs (Intel Xeon)."]}}